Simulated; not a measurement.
{"material": "ScCu on 6H-SiC(0001)", "family": "contacts to silicon carbide", "design": {"semiconductor": "6H-SiC", "face": "(0001)", "contact": "ScCu"}, "name": "ScCu on 6H-SiC(0001)", "semiconductor": "6H-SiC", "semiconductor_face": "(0001)", "contact": "ScCu", "contact_structure": "relaxed from COD 1523972", "contact_space_group": "Pm-3m", "spin": "none, so any magnetic order is left out", "terminating_element": null, "segregated_element": null, "method": "Periodic cells of alternating semiconductor and contact, each with two interfaces and its own orientation of the contact, which takes the strain. The learned potential PET-MAD chose each cell's endings and arrangement. Our DFT code then relaxed all but the semiconductor's middle in r²SCAN (PAW, 480 eV). A barrier joins r²SCAN's Fermi level to the bulk's HSE06 band edges through the electrostatic potential in that middle, with spin–orbit coupling in the valence edge. It is the named face's, and the interface energy is the mean of that face's and the opposite one's. The interface energy is against the bulk semiconductor and the strained contact, whose strain energy is the learned potential's, at the chemical potentials given, which are in the middle of any range that is left free, and against the pure element for any added atoms. That with no reservoir has each cell at the potentials that favour it least, of those that the two crystals allow. A relaxation has settled once its forces are under 0.12 eV/Å and the next step promises under 0.03 eV, or once they are under 0.35 eV/Å and two steps have gained under 0.03 eV.", "check_against_measurements": {"summary": "This method failed its comparison with measurements on such contacts. Against 8 published barriers of cleanly laid or reacted contacts on bare 6H-SiC, it was 0.39 eV off (root mean square), and 0.18 eV too high on average. Seven more, on oxygen-covered 3C-SiC, were 0.71 eV too low. Over all 15, the difference between two contacts was 0.51 eV off, which is worse than the 0.41 eV of predicting none, and had the right sign in only 12 of 23 pairs that differ by 0.2 eV or more. Most compounds, and interface energies, are unchecked. The calculated gaps are 0.11 to 0.14 eV under the measured ones in Hara's thesis (Kyoto University). So these values are this method's, and aren't known to be a real contact's.", "properties": {}}, "notes": ["on this polar face the barrier is rough, as the potential's slope in the semiconductor's middle is followed in a straight line to the face", "every interface is clean and at 0 K; the search lets the outer 3 to 4 Å of each crystal mix, which for a reactive metal can take up most or all of the contact, as that may be only 11 Å thick", "the search is short and can miss the lowest arrangement, and the barriers have no image lowering or band bending", "the k-mesh is shifted to leave out the zone's centre, so states at a band's very edge aren't sampled; a negative barrier means that the Fermi level lies in the band, and its size is rough", "VASP supplied the band edges' small steps from the k-mesh to the true extrema, and the spin–orbit shift", "the search could add or remove outer atoms, so the element that meets the contact needn't be the one that usually ends this face"], "electron_barrier_eV": 0.99, "hole_barrier_eV": 1.92, "hse06_band_gap_eV": 2.91, "interface_energy_J_per_m2": 0.97, "interface_energy_with_no_reservoir_J_per_m2": 1.2, "values_are": "means over the cells", "cells_without_a_result": 0, "barrier_standard_error_eV": 0.16, "barrier_standard_error_is": "from the 0.27 eV by which such a contact's cells usually scatter", "chemical_potentials_against_the_elements_eV": {"Si": -0.36, "C": -0.36, "Sc": -0.29, "Cu": -0.29}, "cells": [{"contact_face": "(111)", "contact_strains_percent": [2.7, 2.7], "area_angstrom2": 57.4, "formula": "C63Cu18Sc20Si63", "electron_barrier_eV": 1.08, "hole_barrier_eV": 1.83, "interface_energy_J_per_m2": 0.89, "rough_electron_barrier_at_the_opposite_face_eV": 0.77, "k_mesh": [4, 4, 1], "largest_force_eV_per_angstrom": 0.071, "relaxation_settled": true, "thickest_mixed_layer_angstrom": 0.0, "contact_atoms": 38, "contact_atoms_over_3.6_angstrom_from_the_semiconductors": 23, "structure_from_the_learned_potential": {"lattice_angstrom": [[-1.538, 7.993, 0.0], [-6.153, -5.329, 0.0], [1.926, 3.618, 34.124]], "species": ["Cu", "Cu", "Cu", "Cu", "Cu", "Sc", "Cu", "Sc", "Sc", "Sc", "Sc", "Sc", "C", "C", "C", "C", "C", "C", "C", "Si", "Si", "Si", "Si", "Si", "Si", "Si", "C", "C", "C", "C", "C", "C", "C", "Si", "Si", "Si", "Si", "Si", "Si", "Si", "C", "C", "C", "C", "C", "C", "C", "Si", "Si", "Si", "Si", "Si", "Si", "Si", "C", "C", "C", "C", "C", "C", "C", "Si", "Si", "Si", "Si", "Si", "Si", "Si", "C", "C", "C", "C", "C", "C", "C", "Si", "Si", "Si", "Si", "Si", "Si", "Si", "C", "C", "C", "C", "C", "C", "C", "Si", "Si", "Si", "Si", "Si", "Si", "Si", "C", "C", "C", "C", "C", "C", "C", "Si", "Si", "Si", "Si", "Si", "Si", "Si", "C", "C", "C", "C", "C", "C", "C", "Si", "Si", "Si", "Si", "Si", "Si", "Si", "C", "C", "C", "C", "C", "C", "C", "Si", "Si", "Si", "Si", "Si", "Si", "Si", "Cu", "Cu", "Cu", "Sc", "Sc", "Sc", "Sc", "Sc", "Cu", "Cu", "Cu", "Sc", "Sc", "Sc", "Cu", "Cu", "Cu", "Sc", "Sc", "Sc", "Cu", "Cu", "Cu", "Sc", "Sc", "Sc"], "cartesian_positions_angstrom": [[-5.833, 3.216, -14.263], [-0.951, 3.974, -14.129], [-2.385, -0.937, -14.143], [-3.07, 2.253, -14.068], [-7.62, 1.124, -14.266], [-4.681, -2.53, -12.552], [-6.216, 0.014, -12.138], [-2.988, 5.317, -12.113], [-7.655, 2.622, -12.027], [-3.143, 0.038, -11.946], [-4.664, 2.613, -11.973], [-1.485, 2.671, -11.96], [-3.098, -1.771, -10.456], [-6.149, 3.532, -10.428], [-3.075, 3.572, -10.428], [-1.531, 0.89, -10.407], [-6.152, -1.792, -10.414], [-4.607, 0.891, -10.363], [-1.551, 6.216, -10.408], [-4.638, 4.466, -9.773], [-4.65, -0.905, -9.759], [-6.116, -3.56, -9.746], [-6.157, 1.733, -9.723], [-1.516, 4.46, -9.739], [-3.066, 1.797, -9.706], [-1.555, -0.89, -9.736], [-4.616, 4.442, -7.887], [-6.151, -3.558, -7.868], [-4.614, -0.894, -7.874], [-1.538, 4.439, -7.869], [-6.159, 1.775, -7.858], [-3.072, 1.783, -7.849], [-1.546, -0.892, -7.866], [-4.613, -2.667, -7.229], [-4.619, 2.67, -7.23], [-1.53, 2.666, -7.222], [-3.08, 5.324, -7.232], [-6.159, -5.331, -7.226], [-6.151, -0.005, -7.224], [-3.083, -0.002, -7.228], [-4.615, -2.665, -5.347], [-6.153, -0.001, -5.346], [-3.08, -0.001, -5.348], [-4.616, 2.667, -5.349], [-0.004, -0.002, -5.346], [-1.535, 2.664, -5.344], [-3.079, 5.327, -5.35], [-6.151, -3.554, -4.713], [-1.539, 4.441, -4.714], [-4.616, -0.89, -4.712], [-6.153, 1.777, -4.715], [-1.541, -0.89, -4.715], [-3.077, 1.777, -4.716], [-4.616, 4.441, -4.713], [-6.153, -3.553, -2.831], [-1.538, 4.441, -2.831], [-4.615, -0.888, -2.831], [-6.153, 1.776, -2.831], [-1.538, -0.888, -2.831], [-3.077, 1.776, -2.831], [-4.615, 4.441, -2.831], [-1.538, 0.888, -2.204], [-3.077, 3.553, -2.204], [-6.153, -1.776, -2.204], [-1.538, 6.217, -2.204], [-3.077, -1.776, -2.204], [-4.615, 0.888, -2.204], [-6.153, 3.553, -2.204], [-1.538, 0.888, -0.317], [-3.077, 3.553, -0.317], [-6.153, -1.776, -0.317], [-1.538, 6.217, -0.317], [-3.077, -1.776, -0.317], [-4.615, 0.888, -0.317], [-6.153, 3.553, -0.317], [-4.615, -2.664, 0.314], [-6.153, 0.0, 0.314], [-3.077, 0.0, 0.314], [-4.615, 2.664, 0.314], [0.0, 0.0, 0.314], [-1.538, 2.664, 0.314], [-3.077, 5.329, 0.314], [-4.615, -2.664, 2.206], [-6.153, 0.0, 2.206], [-3.077, 0.0, 2.206], [-4.615, 2.664, 2.206], [0.0, 0.0, 2.206], [-1.538, 2.664, 2.206], [-3.077, 5.329, 2.206], [-1.538, 0.888, 2.831], [-3.077, 3.553, 2.831], [-6.153, -1.776, 2.831], [-1.538, 6.217, 2.831], [-3.077, -1.776, 2.831], [-4.615, 0.888, 2.831], [-6.153, 3.553, 2.831], [-1.543, 0.887, 4.724], [-3.077, 3.555, 4.724], [-6.16, -1.775, 4.717], [-1.538, 6.216, 4.725], [-3.075, -1.784, 4.719], [-4.613, 0.894, 4.719], [-6.158, 3.557, 4.726], [-6.162, -3.549, 5.345], [-1.544, 4.44, 5.355], [-4.616, -0.888, 5.328], [-6.151, 1.78, 5.345], [-1.54, -0.893, 5.344], [-3.076, 1.783, 5.354], [-4.614, 4.435, 5.355], [-4.613, -0.885, 7.204], [-1.534, -0.892, 7.235], [-6.156, -3.543, 7.235], [-6.144, 1.78, 7.238], [-1.545, 4.446, 7.261], [-3.07, 1.787, 7.259], [-4.609, 4.435, 7.264], [-4.616, -2.65, 7.838], [-6.14, -0.002, 7.844], [-3.082, -0.005, 7.835], [-7.688, 2.671, 7.844], [-3.082, 5.34, 7.896], [-1.526, 2.672, 7.891], [-4.615, 2.653, 7.895], [-4.618, -2.64, 9.714], [-6.136, -0.012, 9.724], [-3.097, -0.008, 9.71], [-7.69, 2.676, 9.736], [-3.105, 5.359, 9.84], [-1.505, 2.679, 9.835], [-4.626, 2.621, 9.839], [-4.679, 4.422, 10.377], [-3.028, 1.73, 10.403], [-1.517, 4.496, 10.408], [-6.222, 1.724, 10.416], [-6.086, -3.57, 10.42], [-1.551, -0.795, 10.402], [-4.612, -0.888, 10.47], [-4.639, -3.161, 12.374], [-6.647, 0.302, 12.433], [-2.59, 0.302, 12.413], [-4.568, 2.431, 12.527], [-1.365, 2.822, 12.624], [-3.302, 5.429, 12.47], [-7.656, 2.727, 13.166], [-4.624, -0.88, 13.833], [-2.02, -0.99, 14.589], [-6.111, -2.904, 14.965], [-5.73, 1.414, 14.756], [-2.813, 1.496, 15.28], [-3.518, -3.758, 14.964], [-7.806, -0.312, 15.098], [-6.266, -5.238, 16.101], [-3.398, 3.836, 16.955], [-5.19, -0.681, 16.429], [-5.362, 1.953, 17.31], [-7.072, -2.425, 17.356], [-2.475, -1.368, 17.15], [-2.888, 1.301, 18.598], [-4.551, -3.273, 17.381], [-7.607, 0.315, 17.646], [-6.366, -5.074, 18.984], [-3.12, 4.039, 19.527], [-4.937, -0.568, 19.243]]}, "structure_relaxed_in_r2scan": {"lattice_angstrom": [[-1.538, 7.993, 0.0], [-6.153, -5.329, 0.0], [1.839, 3.658, 34.226]], "species": ["Cu", "Cu", "Cu", "Cu", "Cu", "Sc", "Cu", "Sc", "Sc", "Sc", "Sc", "Sc", "C", "C", "C", "C", "C", "C", "C", "Si", "Si", "Si", "Si", "Si", "Si", "Si", "C", "C", "C", "C", "C", "C", "C", "Si", "Si", "Si", "Si", "Si", "Si", "Si", "C", "C", "C", "C", "C", "C", "C", "Si", "Si", "Si", "Si", "Si", "Si", "Si", "C", "C", "C", "C", "C", "C", "C", "Si", "Si", "Si", "Si", "Si", "Si", "Si", "C", "C", "C", "C", "C", "C", "C", "Si", "Si", "Si", "Si", "Si", "Si", "Si", "C", "C", "C", "C", "C", "C", "C", "Si", "Si", "Si", "Si", "Si", "Si", "Si", "C", "C", "C", "C", "C", "C", "C", "Si", "Si", "Si", "Si", "Si", "Si", "Si", "C", "C", "C", "C", "C", "C", "C", "Si", "Si", "Si", "Si", "Si", "Si", "Si", "C", "C", "C", "C", "C", "C", "C", "Si", "Si", "Si", "Si", "Si", "Si", "Si", "Cu", "Cu", "Cu", "Sc", "Sc", "Sc", "Sc", "Sc", "Cu", "Cu", "Cu", "Sc", "Sc", "Sc", "Cu", "Cu", "Cu", "Sc", "Sc", "Sc", "Cu", "Cu", "Cu", "Sc", "Sc", "Sc"], "cartesian_positions_angstrom": [[-5.805, 3.079, -14.285], [-0.882, 3.812, -14.304], [-2.385, -1.01, -14.17], [-2.961, 1.947, -14.086], [-7.636, 0.978, -14.154], [-4.624, -2.623, -12.556], [-6.175, -0.142, -12.396], [-3.038, 5.358, -12.042], [-7.664, 2.606, -12.01], [-3.164, 0.049, -11.979], [-4.632, 2.581, -12.033], [-1.494, 2.703, -12.026], [-3.108, -1.768, -10.445], [-6.157, 3.538, -10.444], [-3.072, 3.579, -10.419], [-1.54, 0.898, -10.412], [-6.154, -1.774, -10.424], [-4.602, 0.907, -10.345], [-1.563, 6.235, -10.373], [-4.64, 4.458, -9.791], [-4.652, -0.889, -9.768], [-6.129, -3.542, -9.773], [-6.155, 1.743, -9.734], [-1.518, 4.466, -9.756], [-3.066, 1.805, -9.73], [-1.56, -0.872, -9.737], [-4.62, 4.447, -7.89], [-6.152, -3.55, -7.876], [-4.619, -0.884, -7.872], [-1.538, 4.446, -7.868], [-6.159, 1.786, -7.856], [-3.069, 1.792, -7.851], [-1.554, -0.88, -7.859], [-4.615, -2.659, -7.242], [-4.617, 2.677, -7.239], [-1.531, 2.672, -7.234], [-3.083, 5.33, -7.244], [-6.159, -5.321, -7.236], [-6.153, 0.004, -7.234], [-3.088, 0.008, -7.234], [-4.615, -2.662, -5.347], [-6.154, 0.004, -5.343], [-3.081, 0.005, -5.342], [-4.616, 2.67, -5.346], [-0.004, 0.004, -5.344], [-1.535, 2.669, -5.342], [-3.079, 5.331, -5.349], [-6.153, -3.549, -4.717], [-1.539, 4.444, -4.718], [-4.616, -0.886, -4.718], [-6.154, 1.78, -4.719], [-1.542, -0.885, -4.719], [-3.077, 1.781, -4.719], [-4.616, 4.444, -4.718], [-6.153, -3.553, -2.831], [-1.538, 4.441, -2.831], [-4.615, -0.888, -2.831], [-6.153, 1.776, -2.831], [-1.538, -0.888, -2.831], [-3.077, 1.776, -2.831], [-4.615, 4.441, -2.831], [-1.538, 0.888, -2.204], [-3.077, 3.553, -2.204], [-6.153, -1.776, -2.204], [-1.538, 6.217, -2.204], [-3.077, -1.776, -2.204], [-4.615, 0.888, -2.204], [-6.153, 3.553, -2.204], [-1.538, 0.888, -0.317], [-3.077, 3.553, -0.317], [-6.153, -1.776, -0.317], [-1.538, 6.217, -0.317], [-3.077, -1.776, -0.317], [-4.615, 0.888, -0.317], [-6.153, 3.553, -0.317], [-4.615, -2.664, 0.314], [-6.153, 0.0, 0.314], [-3.077, 0.0, 0.314], [-4.615, 2.664, 0.314], [0.0, 0.0, 0.314], [-1.538, 2.664, 0.314], [-3.077, 5.329, 0.314], [-4.615, -2.664, 2.206], [-6.153, 0.0, 2.206], [-3.077, 0.0, 2.206], [-4.615, 2.664, 2.206], [0.0, 0.0, 2.206], [-1.538, 2.664, 2.206], [-3.077, 5.329, 2.206], [-1.538, 0.888, 2.831], [-3.077, 3.553, 2.831], [-6.153, -1.776, 2.831], [-1.538, 6.217, 2.831], [-3.077, -1.776, 2.831], [-4.615, 0.888, 2.831], [-6.153, 3.553, 2.831], [-1.545, 0.891, 4.718], [-3.081, 3.558, 4.719], [-6.163, -1.769, 4.714], [-1.54, 6.22, 4.718], [-3.081, -1.778, 4.715], [-4.614, 0.895, 4.715], [-6.157, 3.559, 4.719], [-6.162, -3.544, 5.34], [-1.548, 4.447, 5.356], [-4.62, -0.884, 5.332], [-6.152, 1.782, 5.342], [-1.544, -0.889, 5.34], [-3.078, 1.787, 5.355], [-4.617, 4.441, 5.356], [-4.621, -0.881, 7.202], [-1.548, -0.886, 7.22], [-6.162, -3.538, 7.22], [-6.154, 1.781, 7.224], [-1.554, 4.453, 7.257], [-3.075, 1.792, 7.254], [-4.618, 4.437, 7.257], [-4.623, -2.648, 7.846], [-6.15, 0.002, 7.852], [-3.09, 0.003, 7.841], [-7.698, 2.674, 7.832], [-3.096, 5.35, 7.898], [-1.528, 2.679, 7.895], [-4.626, 2.653, 7.898], [-4.616, -2.64, 9.715], [-6.148, -0.01, 9.725], [-3.1, 0.01, 9.705], [-7.7, 2.681, 9.693], [-3.119, 5.374, 9.83], [-1.504, 2.69, 9.823], [-4.639, 2.623, 9.831], [-4.68, 4.415, 10.395], [-3.03, 1.754, 10.398], [-1.546, 4.512, 10.412], [-6.255, 1.736, 10.414], [-6.088, -3.583, 10.414], [-1.545, -0.774, 10.406], [-4.61, -0.882, 10.495], [-4.697, -3.217, 12.419], [-6.706, 0.378, 12.442], [-2.592, 0.325, 12.414], [-4.589, 2.47, 12.494], [-1.404, 2.838, 12.557], [-3.323, 5.443, 12.465], [-7.726, 2.709, 13.274], [-4.646, -0.847, 13.738], [-2.088, -1.066, 14.64], [-6.195, -2.887, 14.802], [-5.668, 1.48, 14.699], [-2.808, 1.47, 15.253], [-3.602, -3.644, 15.102], [-7.667, -0.272, 15.174], [-6.19, -5.255, 16.137], [-3.257, 3.75, 16.869], [-4.98, -0.894, 16.375], [-5.303, 1.83, 17.282], [-6.874, -2.603, 17.333], [-2.3, -1.356, 17.221], [-2.795, 1.241, 18.778], [-4.249, -3.376, 17.667], [-7.493, 0.173, 17.733], [-6.324, -5.233, 19.174], [-3.204, 3.969, 19.427], [-4.888, -0.658, 19.291]]}}, {"contact_face": "(110)", "contact_strains_percent": [4.0, -6.9], "area_angstrom2": 57.4, "formula": "C63Cu19Sc25Si64", "electron_barrier_eV": 0.83, "hole_barrier_eV": 2.07, "interface_energy_J_per_m2": 0.83, "rough_electron_barrier_at_the_opposite_face_eV": 0.96, "k_mesh": [6, 4, 1], "largest_force_eV_per_angstrom": 0.088, "relaxation_settled": true, "thickest_mixed_layer_angstrom": 0.6, "contact_atoms": 44, "contact_atoms_over_3.6_angstrom_from_the_semiconductors": 28, "structure_from_the_learned_potential": {"lattice_angstrom": [[0.0, 5.329, 0.0], [-10.768, -2.664, 0.0], [-2.446, 1.532, 36.488]], "species": ["Cu", "Cu", "Sc", "Sc", "Sc", "Cu", "Cu", "Sc", "Cu", "Sc", "Sc", "Sc", "Sc", "Sc", "C", "C", "C", "C", "C", "C", "C", "Si", "Si", "Si", "Si", "Si", "Si", "Si", "C", "C", "C", "C", "C", "C", "C", "Si", "Si", "Si", "Si", "Si", "Si", "Si", "C", "C", "C", "C", "C", "C", "C", "Si", "Si", "Si", "Si", "Si", "Si", "Si", "C", "C", "C", "C", "C", "C", "C", "Si", "Si", "Si", "Si", "Si", "Si", "Si", "C", "C", "C", "C", "C", "C", "C", "Si", "Si", "Si", "Si", "Si", "Si", "Si", "C", "C", "C", "C", "C", "C", "C", "Si", "Si", "Si", "Si", "Si", "Si", "Si", "C", "C", "C", "C", "C", "C", "C", "Si", "Si", "Si", "Si", "Si", "Si", "Si", "C", "C", "C", "C", "C", "C", "C", "Si", "Si", "Si", "Si", "Si", "Si", "Si", "C", "C", "C", "C", "C", "C", "C", "Si", "Si", "Si", "Si", "Si", "Si", "Si", "Cu", "Cu", "Sc", "Sc", "Sc", "Sc", "Si", "Cu", "Sc", "Sc", "Sc", "Sc", "Cu", "Cu", "Cu", "Sc", "Sc", "Sc", "Sc", "Cu", "Cu", "Cu", "Cu", "Sc", "Sc", "Sc", "Sc", "Cu", "Cu", "Cu", "Cu"], "cartesian_positions_angstrom": [[-1.657, 3.418, -14.431], [-9.246, 2.738, -14.662], [-6.513, 1.767, -14.668], [-4.255, 4.268, -14.68], [-1.244, 0.677, -14.672], [-7.013, -1.009, -14.403], [-3.743, 1.562, -14.326], [-9.446, 0.084, -14.319], [-10.806, 2.13, -12.676], [-6.236, 0.006, -12.027], [-8.044, 2.655, -12.076], [-1.345, 2.562, -11.955], [-4.669, 2.655, -12.043], [-2.967, -0.025, -12.0], [-0.006, 3.517, -10.416], [-6.18, 3.571, -10.448], [-3.057, 3.552, -10.449], [-4.618, 0.907, -10.437], [-7.688, 0.899, -10.416], [-1.551, 0.895, -10.378], [-9.211, -1.835, -10.366], [-10.714, -0.949, -9.767], [-9.259, 1.723, -9.756], [-7.74, -0.876, -9.754], [-4.62, -0.873, -9.763], [-1.491, 4.453, -9.744], [-6.184, 1.8, -9.742], [-3.073, 1.793, -9.716], [-10.768, -0.894, -7.871], [-4.615, -0.885, -7.884], [-9.233, 1.76, -7.864], [-1.541, 4.437, -7.866], [-7.689, -0.886, -7.868], [-6.15, 1.785, -7.868], [-3.085, 1.784, -7.852], [-7.7, 2.663, -7.237], [-10.765, 2.659, -7.229], [-1.531, 2.661, -7.231], [-6.158, 0.004, -7.238], [-9.232, -0.007, -7.225], [-3.076, 0.0, -7.233], [-4.62, 2.672, -7.226], [-9.231, -0.004, -5.34], [-6.152, 0.001, -5.351], [-7.694, 2.664, -5.348], [-3.079, -0.0, -5.349], [-4.618, 2.668, -5.344], [-0.002, -0.002, -5.344], [-1.538, 2.663, -5.345], [-0.0, 1.774, -4.714], [-7.691, -0.89, -4.717], [-9.231, 1.774, -4.716], [-4.616, -0.886, -4.715], [-6.156, 1.777, -4.717], [-1.539, 4.44, -4.716], [-3.077, 1.777, -4.717], [0.0, 1.776, -2.831], [-7.692, -0.888, -2.831], [-9.23, 1.776, -2.831], [-4.615, -0.888, -2.831], [-6.153, 1.776, -2.831], [-1.538, 4.441, -2.831], [-3.077, 1.776, -2.831], [-1.538, 0.888, -2.204], [-9.23, -1.776, -2.204], [0.0, 3.553, -2.204], [-6.153, 3.553, -2.204], [-7.692, 0.888, -2.204], [-3.077, 3.553, -2.204], [-4.615, 0.888, -2.204], [-1.538, 0.888, -0.317], [-9.23, -1.776, -0.317], [0.0, 3.553, -0.317], [-6.153, 3.553, -0.317], [-7.692, 0.888, -0.317], [-3.077, 3.553, -0.317], [-4.615, 0.888, -0.317], [-9.23, 0.0, 0.314], [-6.153, 0.0, 0.314], [-7.692, 2.664, 0.314], [-3.077, 0.0, 0.314], [-4.615, 2.664, 0.314], [0.0, 0.0, 0.314], [-1.538, 2.664, 0.314], [-9.23, 0.0, 2.206], [-6.153, 0.0, 2.206], [-7.692, 2.664, 2.206], [-3.077, 0.0, 2.206], [-4.615, 2.664, 2.206], [0.0, 0.0, 2.206], [-1.538, 2.664, 2.206], [-1.538, 0.888, 2.831], [-9.23, -1.776, 2.831], [0.0, 3.553, 2.831], [-6.153, 3.553, 2.831], [-7.692, 0.888, 2.831], [-3.077, 3.553, 2.831], [-4.615, 0.888, 2.831], [-1.544, 0.89, 4.725], [-9.232, -1.768, 4.716], [-0.006, 3.555, 4.715], [-6.147, 3.549, 4.726], [-7.688, 0.894, 4.718], [-3.077, 3.554, 4.735], [-4.61, 0.883, 4.731], [-0.009, 1.779, 5.338], [-7.685, -0.884, 5.33], [-9.237, 1.782, 5.322], [-4.616, -0.893, 5.364], [-6.143, 1.769, 5.35], [-1.537, 4.445, 5.353], [-3.078, 1.78, 5.361], [-9.242, 1.784, 7.199], [-7.684, -0.889, 7.214], [-0.011, 1.784, 7.23], [-6.141, 1.757, 7.254], [-1.532, 4.457, 7.255], [-3.077, 1.789, 7.269], [-4.619, -0.896, 7.278], [-7.697, 2.652, 7.794], [-9.23, 0.006, 7.798], [-3.076, 0.007, 7.88], [-10.755, -2.646, 7.87], [-1.536, 2.687, 7.883], [-6.162, -0.018, 7.899], [-4.619, 2.658, 7.914], [-7.71, 2.625, 9.648], [-9.23, -0.003, 9.662], [-3.067, 0.022, 9.767], [-1.533, 2.724, 9.798], [-10.715, -2.623, 9.8], [-4.633, 2.659, 9.862], [-6.185, -0.045, 9.855], [-7.791, -0.986, 10.339], [-9.179, 1.719, 10.361], [-6.231, 1.774, 10.393], [-10.74, -0.807, 10.397], [-3.046, 1.776, 10.423], [-1.509, 4.538, 10.422], [-4.572, -0.868, 10.476], [-7.615, 2.574, 12.338], [-9.495, 0.245, 12.461], [-1.654, 2.923, 12.504], [-6.647, -0.073, 12.57], [-4.615, 2.154, 12.568], [-10.505, -2.486, 12.613], [-4.094, -0.65, 12.956], [-8.544, -1.318, 14.245], [-2.426, 0.423, 14.814], [-8.198, 1.388, 14.778], [-5.866, 3.486, 15.068], [-0.104, 2.495, 15.048], [-3.144, 3.092, 14.87], [-5.104, 0.822, 14.93], [0.158, 5.152, 15.316], [-1.416, 4.091, 17.325], [-9.005, -1.744, 17.072], [-3.789, 2.001, 17.275], [-6.56, 0.342, 17.235], [-0.996, 1.383, 17.405], [-9.539, 0.913, 17.256], [-4.112, -0.689, 16.898], [-6.385, 2.973, 17.641], [0.334, 2.363, 19.619], [-8.07, 1.826, 19.424], [-2.553, 0.471, 19.655], [-5.037, 3.914, 19.629], [-0.001, 5.026, 19.54], [-7.662, -0.824, 19.5], [-2.2, 3.143, 19.769], [-5.348, 1.246, 19.548]]}, "structure_relaxed_in_r2scan": {"lattice_angstrom": [[0.0, 5.329, 0.0], [-10.768, -2.664, 0.0], [-2.455, 1.452, 36.526]], "species": ["Cu", "Cu", "Sc", "Sc", "Sc", "Cu", "Cu", "Sc", "Cu", "Sc", "Sc", "Sc", "Sc", "Sc", "C", "C", "C", "C", "C", "C", "C", "Si", "Si", "Si", "Si", "Si", "Si", "Si", "C", "C", "C", "C", "C", "C", "C", "Si", "Si", "Si", "Si", "Si", "Si", "Si", "C", "C", "C", "C", "C", "C", "C", "Si", "Si", "Si", "Si", "Si", "Si", "Si", "C", "C", "C", "C", "C", "C", "C", "Si", "Si", "Si", "Si", "Si", "Si", "Si", "C", "C", "C", "C", "C", "C", "C", "Si", "Si", "Si", "Si", "Si", "Si", "Si", "C", "C", "C", "C", "C", "C", "C", "Si", "Si", "Si", "Si", "Si", "Si", "Si", "C", "C", "C", "C", "C", "C", "C", "Si", "Si", "Si", "Si", "Si", "Si", "Si", "C", "C", "C", "C", "C", "C", "C", "Si", "Si", "Si", "Si", "Si", "Si", "Si", "C", "C", "C", "C", "C", "C", "C", "Si", "Si", "Si", "Si", "Si", "Si", "Si", "Cu", "Cu", "Sc", "Sc", "Sc", "Sc", "Si", "Cu", "Sc", "Sc", "Sc", "Sc", "Cu", "Cu", "Cu", "Sc", "Sc", "Sc", "Sc", "Cu", "Cu", "Cu", "Cu", "Sc", "Sc", "Sc", "Sc", "Cu", "Cu", "Cu", "Cu"], "cartesian_positions_angstrom": [[-1.753, 3.455, -14.361], [-9.25, 2.78, -14.701], [-6.591, 1.777, -14.677], [-4.328, 4.288, -14.68], [-1.299, 0.726, -14.77], [-7.08, -1.002, -14.339], [-3.808, 1.574, -14.422], [-9.489, 0.095, -14.387], [-10.861, 2.175, -12.858], [-6.208, 0.006, -12.035], [-8.081, 2.635, -12.076], [-1.256, 2.543, -11.927], [-4.665, 2.67, -12.066], [-2.969, -0.051, -12.044], [0.005, 3.52, -10.388], [-6.178, 3.562, -10.445], [-3.039, 3.536, -10.451], [-4.603, 0.906, -10.444], [-7.683, 0.898, -10.416], [-1.55, 0.889, -10.379], [-9.211, -1.825, -10.354], [-10.705, -0.948, -9.748], [-9.247, 1.728, -9.752], [-7.732, -0.877, -9.76], [-4.615, -0.879, -9.793], [-1.49, 4.444, -9.75], [-6.179, 1.797, -9.757], [-3.067, 1.782, -9.73], [-10.763, -0.899, -7.857], [-4.608, -0.888, -7.896], [-9.227, 1.759, -7.855], [-1.537, 4.436, -7.864], [-7.682, -0.886, -7.866], [-6.144, 1.782, -7.872], [-3.08, 1.781, -7.857], [-7.693, 2.663, -7.242], [-10.76, 2.655, -7.229], [-1.529, 2.66, -7.236], [-6.15, 0.002, -7.247], [-9.224, -0.008, -7.226], [-3.073, -0.002, -7.242], [-4.615, 2.67, -7.237], [-9.227, -0.006, -5.336], [-6.147, 0.001, -5.35], [-7.689, 2.663, -5.346], [-3.077, -0.001, -5.348], [-4.614, 2.669, -5.346], [0.001, -0.005, -5.338], [-1.536, 2.662, -5.343], [0.002, 1.772, -4.716], [-7.688, -0.89, -4.719], [-9.227, 1.773, -4.717], [-4.614, -0.886, -4.718], [-6.152, 1.777, -4.72], [-1.538, 4.438, -4.718], [-3.076, 1.777, -4.72], [0.0, 1.776, -2.831], [-7.692, -0.888, -2.831], [-9.23, 1.776, -2.831], [-4.615, -0.888, -2.831], [-6.153, 1.776, -2.831], [-1.538, 4.441, -2.831], [-3.077, 1.776, -2.831], [-1.538, 0.888, -2.204], [-9.23, -1.776, -2.204], [0.0, 3.553, -2.204], [-6.153, 3.553, -2.204], [-7.692, 0.888, -2.204], [-3.077, 3.553, -2.204], [-4.615, 0.888, -2.204], [-1.538, 0.888, -0.317], [-9.23, -1.776, -0.317], [0.0, 3.553, -0.317], [-6.153, 3.553, -0.317], [-7.692, 0.888, -0.317], [-3.077, 3.553, -0.317], [-4.615, 0.888, -0.317], [-9.23, 0.0, 0.314], [-6.153, 0.0, 0.314], [-7.692, 2.664, 0.314], [-3.077, 0.0, 0.314], [-4.615, 2.664, 0.314], [0.0, 0.0, 0.314], [-1.538, 2.664, 0.314], [-9.23, 0.0, 2.206], [-6.153, 0.0, 2.206], [-7.692, 2.664, 2.206], [-3.077, 0.0, 2.206], [-4.615, 2.664, 2.206], [0.0, 0.0, 2.206], [-1.538, 2.664, 2.206], [-1.538, 0.888, 2.831], [-9.23, -1.776, 2.831], [0.0, 3.553, 2.831], [-6.153, 3.553, 2.831], [-7.692, 0.888, 2.831], [-3.077, 3.553, 2.831], [-4.615, 0.888, 2.831], [-1.545, 0.888, 4.722], [-9.232, -1.771, 4.713], [-0.007, 3.553, 4.712], [-6.148, 3.547, 4.722], [-7.689, 0.89, 4.714], [-3.077, 3.552, 4.73], [-4.61, 0.882, 4.728], [-0.009, 1.778, 5.338], [-7.686, -0.886, 5.33], [-9.237, 1.779, 5.322], [-4.615, -0.894, 5.361], [-6.145, 1.767, 5.348], [-1.538, 4.444, 5.352], [-3.078, 1.779, 5.362], [-9.241, 1.778, 7.193], [-7.687, -0.892, 7.21], [-0.013, 1.783, 7.225], [-6.144, 1.757, 7.246], [-1.533, 4.453, 7.251], [-3.079, 1.784, 7.268], [-4.617, -0.897, 7.27], [-7.701, 2.65, 7.799], [-9.233, 0.001, 7.807], [-3.074, 0.002, 7.886], [-10.752, -2.649, 7.869], [-1.537, 2.684, 7.889], [-6.162, -0.021, 7.895], [-4.624, 2.657, 7.911], [-7.718, 2.622, 9.649], [-9.224, -0.007, 9.666], [-3.064, 0.014, 9.774], [-1.53, 2.719, 9.8], [-10.719, -2.623, 9.784], [-4.638, 2.657, 9.851], [-6.174, -0.045, 9.835], [-7.777, -0.986, 10.361], [-9.192, 1.72, 10.388], [-6.242, 1.767, 10.391], [-10.737, -0.815, 10.398], [-3.048, 1.775, 10.422], [-1.492, 4.54, 10.445], [-4.572, -0.869, 10.485], [-7.621, 2.585, 12.379], [-9.488, 0.312, 12.503], [-1.659, 2.9, 12.508], [-6.69, -0.052, 12.599], [-4.628, 2.173, 12.561], [-10.461, -2.439, 12.66], [-4.124, -0.642, 12.961], [-8.546, -1.281, 14.313], [-2.43, 0.424, 14.834], [-8.201, 1.428, 14.854], [-5.831, 3.524, 15.049], [-0.12, 2.496, 15.06], [-3.13, 3.067, 14.896], [-5.099, 0.876, 14.965], [0.16, 5.177, 15.353], [-1.448, 4.09, 17.335], [-9.043, -1.756, 17.128], [-3.809, 1.955, 17.29], [-6.593, 0.303, 17.234], [-0.986, 1.395, 17.432], [-9.592, 0.914, 17.286], [-4.139, -0.724, 16.862], [-6.389, 2.946, 17.614], [0.371, 2.386, 19.648], [-8.009, 1.84, 19.464], [-2.504, 0.463, 19.691], [-5.008, 3.913, 19.587], [0.024, 5.03, 19.468], [-7.617, -0.827, 19.515], [-2.141, 3.129, 19.784], [-5.37, 1.223, 19.582]]}}, {"contact_face": "(111)", "contact_strains_percent": [0.8, 0.8], "area_angstrom2": 73.8, "formula": "C72Cu23Sc27Si77", "electron_barrier_eV": 1.06, "hole_barrier_eV": 1.85, "interface_energy_J_per_m2": 1.19, "rough_electron_barrier_at_the_opposite_face_eV": 1.99, "k_mesh": [4, 4, 1], "largest_force_eV_per_angstrom": 0.052, "relaxation_settled": true, "thickest_mixed_layer_angstrom": 0.0, "contact_atoms": 50, "contact_atoms_over_3.6_angstrom_from_the_semiconductors": 29, "structure_from_the_learned_potential": {"lattice_angstrom": [[9.23, 0.0, 0.0], [-4.615, 7.993, 0.0], [-3.756, 3.186, 33.289]], "species": ["Cu", "Cu", "Cu", "Cu", "Sc", "Sc", "Sc", "Sc", "Cu", "Cu", "Cu", "Cu", "Sc", "Sc", "Sc", "Sc", "Si", "Si", "Si", "Si", "Si", "C", "C", "C", "C", "C", "C", "C", "C", "C", "Si", "Si", "Si", "Si", "Si", "Si", "Si", "Si", "Si", "C", "C", "C", "C", "C", "C", "C", "C", "C", "Si", "Si", "Si", "Si", "Si", "Si", "Si", "Si", "Si", "C", "C", "C", "C", "C", "C", "C", "C", "C", "Si", "Si", "Si", "Si", "Si", "Si", "Si", "Si", "Si", "C", "C", "C", "C", "C", "C", "C", "C", "C", "Si", "Si", "Si", "Si", "Si", "Si", "Si", "Si", "Si", "C", "C", "C", "C", "C", "C", "C", "C", "C", "Si", "Si", "Si", "Si", "Si", "Si", "Si", "Si", "Si", "C", "C", "C", "C", "C", "C", "C", "C", "C", "Si", "Si", "Si", "Si", "Si", "Si", "Si", "Si", "Si", "C", "C", "C", "C", "C", "C", "C", "C", "C", "Si", "Si", "Si", "Si", "Si", "Si", "Si", "Si", "Si", "C", "C", "C", "C", "C", "C", "C", "C", "C", "Si", "Si", "Si", "Si", "Si", "Si", "Si", "Si", "Si", "Cu", "Cu", "Cu", "Sc", "Sc", "Sc", "Sc", "Sc", "Sc", "Sc", "Cu", "Cu", "Cu", "Cu", "Sc", "Sc", "Sc", "Sc", "Cu", "Cu", "Cu", "Cu", "Sc", "Sc", "Sc", "Sc", "Cu", "Cu", "Cu", "Cu", "Sc", "Sc", "Sc", "Sc"], "cartesian_positions_angstrom": [[-3.076, 7.994, -13.24], [-0.775, 3.984, -13.246], [3.705, 3.91, -13.032], [1.53, 7.981, -12.758], [-0.824, 6.616, -12.634], [6.156, 2.729, -12.453], [3.913, 6.626, -12.454], [1.464, 2.622, -12.0], [6.232, 5.367, -11.906], [1.721, 5.468, -11.445], [4.054, 1.405, -11.447], [8.016, 1.072, -11.158], [-1.27, 4.276, -10.171], [4.358, 4.29, -10.165], [-3.077, 7.413, -10.165], [0.517, 7.398, -9.979], [6.177, 1.994, -9.842], [3.288, 7.014, -9.84], [1.527, 4.122, -9.618], [2.798, 1.922, -9.619], [0.239, 1.907, -9.613], [-1.527, 4.438, -7.921], [-3.074, 7.118, -7.919], [4.6, 4.433, -7.914], [6.149, 1.776, -7.91], [3.074, 7.102, -7.91], [0.007, 7.11, -7.855], [1.533, 4.426, -7.776], [3.06, 1.78, -7.777], [0.007, 1.78, -7.77], [-3.079, 5.328, -7.354], [-0.036, 5.345, -7.261], [-1.542, 7.955, -7.26], [4.619, 2.7, -7.258], [3.108, 5.315, -7.256], [-1.549, 2.704, -7.258], [-4.587, 7.965, -7.256], [6.147, -0.003, -7.242], [1.535, 2.663, -7.122], [-0.004, -0.006, -5.349], [7.684, 2.665, -5.35], [6.152, 5.329, -5.384], [-1.541, 7.992, -5.344], [1.536, 2.664, -5.276], [-0.003, 5.328, -5.344], [1.547, 7.999, -5.348], [4.618, 2.662, -5.35], [3.076, 5.334, -5.349], [3.08, 7.104, -4.722], [6.154, 1.781, -4.722], [4.624, 4.446, -4.739], [-3.076, 7.093, -4.737], [-0.015, 1.768, -4.714], [-1.548, 4.448, -4.737], [-0.003, 7.104, -4.731], [3.087, 1.767, -4.713], [1.535, 4.455, -4.713], [3.077, 7.105, -2.831], [6.153, 1.776, -2.831], [4.615, 4.441, -2.831], [-3.077, 7.105, -2.831], [0.0, 1.776, -2.831], [-1.538, 4.441, -2.831], [0.0, 7.105, -2.831], [3.077, 1.776, -2.831], [1.538, 4.441, -2.831], [1.538, 6.217, -2.204], [4.615, 0.888, -2.204], [3.077, 3.553, -2.204], [4.615, 6.217, -2.204], [7.692, 0.888, -2.204], [6.153, 3.553, -2.204], [-1.538, 6.217, -2.204], [1.538, 0.888, -2.204], [0.0, 3.553, -2.204], [1.538, 6.217, -0.317], [4.615, 0.888, -0.317], [3.077, 3.553, -0.317], [4.615, 6.217, -0.317], [7.692, 0.888, -0.317], [6.153, 3.553, -0.317], [-1.538, 6.217, -0.317], [1.538, 0.888, -0.317], [0.0, 3.553, -0.317], [0.0, 0.0, 0.314], [7.692, 2.664, 0.314], [6.153, 5.329, 0.314], [-1.538, 7.993, 0.314], [1.538, 2.664, 0.314], [0.0, 5.329, 0.314], [1.538, 7.993, 0.314], [4.615, 2.664, 0.314], [3.077, 5.329, 0.314], [0.0, 0.0, 2.206], [7.692, 2.664, 2.206], [6.153, 5.329, 2.206], [-1.538, 7.993, 2.206], [1.538, 2.664, 2.206], [0.0, 5.329, 2.206], [1.538, 7.993, 2.206], [4.615, 2.664, 2.206], [3.077, 5.329, 2.206], [1.538, 6.217, 2.831], [4.615, 0.888, 2.831], [3.077, 3.553, 2.831], [4.615, 6.217, 2.831], [7.692, 0.888, 2.831], [6.153, 3.553, 2.831], [-1.538, 6.217, 2.831], [1.538, 0.888, 2.831], [0.0, 3.553, 2.831], [1.541, 6.217, 4.725], [4.616, 0.891, 4.725], [3.074, 3.552, 4.718], [4.614, 6.221, 4.719], [7.695, 0.891, 4.728], [6.156, 3.552, 4.719], [-1.54, 6.217, 4.725], [1.535, 0.891, 4.727], [0.0, 3.55, 4.727], [3.079, 7.11, 5.35], [6.157, 1.777, 5.35], [4.614, 4.442, 5.328], [-3.08, 7.109, 5.347], [0.0, 1.777, 5.365], [-1.538, 4.437, 5.347], [0.001, 7.107, 5.341], [3.073, 1.778, 5.347], [1.538, 4.438, 5.347], [4.614, 4.441, 7.203], [0.002, 7.108, 7.23], [3.072, 1.778, 7.243], [-3.08, 7.11, 7.243], [-1.536, 4.437, 7.243], [1.537, 4.437, 7.243], [6.159, 1.777, 7.25], [3.079, 7.111, 7.251], [0.001, 1.778, 7.287], [4.614, 2.677, 7.837], [3.086, 5.323, 7.838], [6.142, 5.324, 7.835], [-1.532, 7.991, 7.854], [0.0, 5.338, 7.854], [1.531, 7.991, 7.867], [1.546, 2.67, 7.897], [-4.612, 7.988, 7.898], [-1.542, 2.671, 7.898], [4.611, 2.685, 9.712], [3.091, 5.32, 9.714], [6.131, 5.318, 9.711], [-1.524, 7.984, 9.756], [-0.004, 5.351, 9.756], [1.516, 7.983, 9.785], [1.556, 2.678, 9.831], [4.619, 7.977, 9.835], [7.677, 2.68, 9.834], [3.04, 7.072, 10.381], [6.104, 1.765, 10.378], [-1.544, 4.503, 10.382], [1.536, 4.5, 10.384], [-3.027, 7.071, 10.384], [3.124, 1.748, 10.383], [0.005, 1.781, 10.44], [4.612, 4.44, 10.464], [-0.017, 7.097, 10.461], [2.73, 5.502, 12.272], [4.596, 2.286, 12.269], [-2.598, 5.601, 12.314], [7.592, 2.719, 12.456], [1.677, 2.745, 12.472], [4.616, 7.881, 12.461], [6.197, 0.027, 12.739], [0.019, 5.22, 12.936], [3.0, 0.075, 12.924], [4.723, 4.51, 13.699], [2.527, 3.236, 14.859], [4.73, 7.061, 14.847], [0.07, 7.154, 14.836], [6.952, 3.266, 14.84], [4.738, 1.8, 15.29], [2.372, 5.868, 15.289], [0.11, 1.852, 15.19], [-2.198, 5.855, 15.376], [7.068, 0.529, 15.887], [4.606, 4.459, 16.389], [2.414, 0.542, 15.99], [0.113, 4.5, 16.01], [2.354, 3.149, 17.407], [0.003, 7.122, 17.363], [7.036, 3.288, 17.344], [4.821, 7.146, 17.346], [4.709, 1.922, 18.074], [2.474, 5.808, 18.071], [0.049, 1.831, 17.982], [-2.229, 5.833, 18.562], [0.113, 4.533, 19.106], [2.433, 0.519, 19.106], [4.683, 4.497, 19.181], [6.971, 0.488, 18.78]]}, "structure_relaxed_in_r2scan": {"lattice_angstrom": [[9.23, 0.0, 0.0], [-4.615, 7.993, 0.0], [-3.824, 3.148, 33.302]], "species": ["Cu", "Cu", "Cu", "Cu", "Sc", "Sc", "Sc", "Sc", "Cu", "Cu", "Cu", "Cu", "Sc", "Sc", "Sc", "Sc", "Si", "Si", "Si", "Si", "Si", "C", "C", "C", "C", "C", "C", "C", "C", "C", "Si", "Si", "Si", "Si", "Si", "Si", "Si", "Si", "Si", "C", "C", "C", "C", "C", "C", "C", "C", "C", "Si", "Si", "Si", "Si", "Si", "Si", "Si", "Si", "Si", "C", "C", "C", "C", "C", "C", "C", "C", "C", "Si", "Si", "Si", "Si", "Si", "Si", "Si", "Si", "Si", "C", "C", "C", "C", "C", "C", "C", "C", "C", "Si", "Si", "Si", "Si", "Si", "Si", "Si", "Si", "Si", "C", "C", "C", "C", "C", "C", "C", "C", "C", "Si", "Si", "Si", "Si", "Si", "Si", "Si", "Si", "Si", "C", "C", "C", "C", "C", "C", "C", "C", "C", "Si", "Si", "Si", "Si", "Si", "Si", "Si", "Si", "Si", "C", "C", "C", "C", "C", "C", "C", "C", "C", "Si", "Si", "Si", "Si", "Si", "Si", "Si", "Si", "Si", "C", "C", "C", "C", "C", "C", "C", "C", "C", "Si", "Si", "Si", "Si", "Si", "Si", "Si", "Si", "Si", "Cu", "Cu", "Cu", "Sc", "Sc", "Sc", "Sc", "Sc", "Sc", "Sc", "Cu", "Cu", "Cu", "Cu", "Sc", "Sc", "Sc", "Sc", "Cu", "Cu", "Cu", "Cu", "Sc", "Sc", "Sc", "Sc", "Cu", "Cu", "Cu", "Cu", "Sc", "Sc", "Sc", "Sc"], "cartesian_positions_angstrom": [[-3.059, 7.957, -13.289], [-0.748, 4.014, -13.267], [3.654, 3.888, -12.975], [1.547, 8.007, -12.629], [-0.781, 6.652, -12.582], [6.165, 2.766, -12.43], [3.929, 6.625, -12.434], [1.498, 2.626, -11.936], [6.293, 5.433, -11.861], [1.762, 5.513, -11.395], [4.135, 1.45, -11.383], [8.052, 1.106, -11.138], [-1.263, 4.245, -10.144], [4.36, 4.286, -10.184], [-3.105, 7.451, -10.138], [0.47, 7.381, -9.935], [6.179, 1.966, -9.836], [3.254, 7.038, -9.832], [1.52, 4.15, -9.616], [2.817, 1.914, -9.615], [0.247, 1.925, -9.597], [-1.528, 4.432, -7.919], [-3.078, 7.115, -7.917], [4.6, 4.431, -7.926], [6.149, 1.776, -7.915], [3.074, 7.1, -7.915], [-0.004, 7.102, -7.839], [1.534, 4.416, -7.782], [3.054, 1.782, -7.781], [0.018, 1.785, -7.771], [-3.08, 5.326, -7.354], [-0.038, 5.336, -7.254], [-1.551, 7.956, -7.253], [4.618, 2.7, -7.259], [3.11, 5.312, -7.259], [-1.549, 2.701, -7.252], [-4.587, 7.966, -7.25], [6.143, -0.006, -7.242], [1.538, 2.663, -7.111], [-0.006, -0.006, -5.348], [7.683, 2.662, -5.348], [6.151, 5.328, -5.386], [-1.544, 7.992, -5.341], [1.537, 2.664, -5.272], [-0.004, 5.325, -5.342], [1.545, 7.997, -5.348], [4.617, 2.661, -5.351], [3.075, 5.333, -5.352], [3.078, 7.103, -4.722], [6.152, 1.779, -4.722], [4.624, 4.446, -4.737], [-3.077, 7.092, -4.734], [-0.014, 1.768, -4.712], [-1.55, 4.447, -4.734], [-0.005, 7.102, -4.73], [3.086, 1.766, -4.71], [1.534, 4.454, -4.71], [3.077, 7.105, -2.831], [6.153, 1.776, -2.831], [4.615, 4.441, -2.831], [-3.077, 7.105, -2.831], [0.0, 1.776, -2.831], [-1.538, 4.441, -2.831], [0.0, 7.105, -2.831], [3.077, 1.776, -2.831], [1.538, 4.441, -2.831], [1.538, 6.217, -2.204], [4.615, 0.888, -2.204], [3.077, 3.553, -2.204], [4.615, 6.217, -2.204], [7.692, 0.888, -2.204], [6.153, 3.553, -2.204], [-1.538, 6.217, -2.204], [1.538, 0.888, -2.204], [0.0, 3.553, -2.204], [1.538, 6.217, -0.317], [4.615, 0.888, -0.317], [3.077, 3.553, -0.317], [4.615, 6.217, -0.317], [7.692, 0.888, -0.317], [6.153, 3.553, -0.317], [-1.538, 6.217, -0.317], [1.538, 0.888, -0.317], [0.0, 3.553, -0.317], [0.0, 0.0, 0.314], [7.692, 2.664, 0.314], [6.153, 5.329, 0.314], [-1.538, 7.993, 0.314], [1.538, 2.664, 0.314], [0.0, 5.329, 0.314], [1.538, 7.993, 0.314], [4.615, 2.664, 0.314], [3.077, 5.329, 0.314], [0.0, 0.0, 2.206], [7.692, 2.664, 2.206], [6.153, 5.329, 2.206], [-1.538, 7.993, 2.206], [1.538, 2.664, 2.206], [0.0, 5.329, 2.206], [1.538, 7.993, 2.206], [4.615, 2.664, 2.206], [3.077, 5.329, 2.206], [1.538, 6.217, 2.831], [4.615, 0.888, 2.831], [3.077, 3.553, 2.831], [4.615, 6.217, 2.831], [7.692, 0.888, 2.831], [6.153, 3.553, 2.831], [-1.538, 6.217, 2.831], [1.538, 0.888, 2.831], [0.0, 3.553, 2.831], [1.544, 6.217, 4.722], [4.617, 0.894, 4.722], [3.078, 3.553, 4.719], [4.617, 6.22, 4.719], [7.698, 0.892, 4.731], [6.156, 3.554, 4.719], [-1.54, 6.217, 4.722], [1.537, 0.892, 4.73], [0.002, 3.55, 4.73], [3.084, 7.108, 5.347], [6.159, 1.782, 5.346], [4.617, 4.443, 5.334], [-3.079, 7.108, 5.346], [0.003, 1.778, 5.371], [-1.537, 4.438, 5.346], [0.003, 7.108, 5.326], [3.076, 1.781, 5.346], [1.542, 4.438, 5.346], [4.619, 4.444, 7.214], [0.006, 7.11, 7.198], [3.078, 1.783, 7.24], [-3.076, 7.11, 7.24], [-1.534, 4.439, 7.24], [1.544, 4.439, 7.242], [6.163, 1.783, 7.242], [3.089, 7.111, 7.243], [0.006, 1.78, 7.303], [4.62, 2.677, 7.85], [3.09, 5.328, 7.852], [6.15, 5.327, 7.85], [-1.522, 7.99, 7.839], [0.005, 5.347, 7.838], [1.533, 7.99, 7.84], [1.557, 2.675, 7.908], [-4.607, 7.984, 7.909], [-1.544, 2.677, 7.908], [4.622, 2.677, 9.729], [3.093, 5.33, 9.734], [6.149, 5.326, 9.73], [-1.503, 7.981, 9.716], [0.007, 5.368, 9.714], [1.521, 7.982, 9.72], [1.571, 2.685, 9.854], [4.63, 7.975, 9.856], [7.68, 2.686, 9.852], [3.014, 7.094, 10.394], [6.109, 1.726, 10.39], [-1.507, 4.529, 10.398], [1.519, 4.525, 10.396], [-2.985, 7.086, 10.398], [3.14, 1.72, 10.397], [0.012, 1.787, 10.443], [4.624, 4.442, 10.496], [0.006, 7.108, 10.463], [2.677, 5.559, 12.337], [4.62, 2.194, 12.334], [-2.578, 5.627, 12.376], [7.58, 2.736, 12.407], [1.69, 2.754, 12.439], [4.629, 7.88, 12.414], [6.265, 0.054, 12.904], [0.022, 5.2, 13.03], [2.987, 0.093, 13.038], [4.684, 4.483, 13.69], [2.508, 3.206, 14.86], [4.699, 7.011, 14.817], [0.049, 7.14, 14.857], [6.912, 3.297, 14.808], [4.732, 1.793, 15.36], [2.352, 5.836, 15.35], [0.058, 1.812, 15.189], [-2.221, 5.849, 15.428], [7.059, 0.476, 16.161], [4.556, 4.412, 16.39], [2.391, 0.553, 15.988], [0.11, 4.454, 16.036], [2.329, 3.129, 17.412], [-0.026, 7.113, 17.395], [7.0, 3.307, 17.364], [4.788, 7.112, 17.361], [4.732, 1.958, 18.076], [2.465, 5.841, 18.044], [-0.049, 1.783, 17.974], [-2.278, 5.805, 18.686], [0.075, 4.527, 19.166], [2.392, 0.49, 19.158], [4.631, 4.486, 19.255], [6.933, 0.484, 18.867]]}}], "notes_on_the_results": {"notes": ["the search could add or remove atoms at the chemical potentials given, as if from a reservoir, and the interface energy includes what that gained; had the two crystals been their only source, with pure elements left over, the same cells would give 1.20 J/m², or less if those elements reacted in turn"]}, "run_times": ["structure search with the learned potential PET-MAD, 3 runs (164 to 199 atoms): 708 to 914 s each on 16 vCPUs (AMD EPYC, Intel Xeon).", "r²SCAN relaxation in our DFT code, 3 runs (164 to 199 atoms): 266 to 535 s each on 16 vCPUs (Intel Xeon).", "r²SCAN single point in our DFT code (164 atoms): 558 s on 16 vCPUs (AMD EPYC).", "r²SCAN single point in our DFT code, 2 runs (171 to 199 atoms): 268 to 315 s each on 16 vCPUs (AMD EPYC, Intel Xeon)."]}